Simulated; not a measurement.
{"formula": "NiInZrS3", "space_group": "P-1", "property": "Bader charges", "method": {"name": "r²SCAN, with Bader's analysis of the density", "program": "our DFT code", "known_error": "In our tests on over 100 crystals, our DFT code's and VASP's mean charges of an element differed by 0.01 e in the median, and by about 0.3 e at most, in perchlorates, where our DFT code's match a calculation with all the electrons."}, "notes": ["Sites are numbered by element in the order of the structure's list, and are given only where an element's atoms differ by 0.05 e or more.", "A Bader charge is not an oxidation state: in a salt it's usually smaller, and in an alloy it also counts how the atoms share the space.", "Our own script averages the atoms' charges, and gives any maximum of the density on a bond between two like atoms of a non-metal or metalloid to those atoms.", "Electrons between the atoms, as in an electride, count as an atom's unless the density has a maximum there.", "The remaining notes are on the crystal's structure and ground state.", "r²SCAN can give a metal moments that are too large, or that the real one lacks, and can choose the wrong order."], "caution": "The crystal's structure or ground state is in some doubt; see the notes after the results.", "values": {"mean_charges_e": {"Ni": 0.44, "In": 0.78, "Zr": 2.07, "S": -1.1}, "charges_of_unlike_sites_e": {"S1": -1.06, "S2": -1.08, "S3": -1.1, "S4": -1.14, "S5": -1.13, "S6": -1.09}, "mean_basin_volumes_Å3": {"Ni": 12.1, "In": 25.7, "Zr": 12.5, "S": 24.9}}, "structure": {"cell": {"a": 7.242, "b": 7.289, "c": 9.79, "alpha": 90.02, "beta": 90.28, "gamma": 104.77}, "sites": [["Ni", "2i", 0.0744, 0.0073, 0.251], ["Ni", "2i", 0.0743, 0.5294, 0.2498], ["In", "2i", 0.4707, 0.1173, 0.79], ["In", "2i", 0.4932, 0.6312, 0.7128], ["Zr", "2i", 0.0005, 0.2485, 0.5063], ["Zr", "2i", 0.0015, 0.2532, 0.9951], ["S", "2i", 0.1053, 0.777, 0.7502], ["S", "2i", 0.1304, 0.2835, 0.7508], ["S", "2i", 0.2494, 0.0636, 0.4452], ["S", "2i", 0.25, 0.0602, 0.0565], ["S", "2i", 0.25, 0.5623, 0.4441], ["S", "2i", 0.2498, 0.5658, 0.0575]], "relaxed_in": "r²SCAN", "starting_structure": "a calculated one from the Open Quantum Materials Database"}, "ground_state": {"method": "r²SCAN", "program": "our DFT code", "energy_above_hull_meV_per_atom": 80, "magnetic_order": "ferromagnetic", "kind_of_order_is_decided_in_this_method": false}, "notes_on_the_results": {"notes": ["The remaining notes are on the crystal's structure and ground state.", "The crystal's relaxation began in space group Cmcm with 12 atoms in the primitive cell, and didn't keep that symmetry.", "The magnetic order is undecided, since the lowest states are too close to rank with confidence.", "The ground state's bands, in r²SCAN, touch or overlap only slightly, and that functional can close a real gap."]}, "run_times": {"this_property": ["Our DFT code, r²SCAN single point with Bader charges (48 atoms, 192 k-points, spin-polarised): 28 min on 32 vCPUs (Intel Xeon)."]}}